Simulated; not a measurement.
{"formula": "La2CF2", "space_group": "P-3m1", "property": "surface energy and band edges", "of": {"face": "(0 1 -1 1)", "termination": "F, with La at 0.51 Å beneath it as cut"}, "method": {"name": "r²SCAN on a slab, with HSE06 for the band edges that are marked so", "program": "dft", "known_error": "In our tests on ten faces, ionisation energies were on average 0.4 eV off in HSE06 and 0.8 in r²SCAN, and up to 1.1 and 1.7 too low (MgO), and seven faces' affinities 0.3 and 0.4 eV off on average, and up to 0.9 and 1.2; the surface energy is untested."}, "notes": ["The cut breaks 6.7 La–C (2.72 Å) and 6.7 La–F (2.55 Å) bonds per nm², for the two new faces together.", "The slab is bare and stoichiometric. A learned potential (PET-OMat) chose its cut and starting positions, from which r²SCAN relaxed it, with its middle held. A reconstruction may have been missed."], "structure": {"cell": {"a": 3.948, "c": 6.756}, "sites": [["La", "2d", "1/3", "2/3", 0.219], ["C", "1a", 0, 0, 0], ["F", "2d", "1/3", "2/3", 0.6133]], "relaxed_in": "r²SCAN", "starting_structure": "a calculated one from the Open Quantum Materials Database", "slab": {"atoms": 35, "thickness_A": 21.4, "surface_cell": {"a": 3.95, "b": 7.82, "gamma": 104.6}}}, "values": {"surface_energy_J_per_m2": 0.61, "ionisation_energy_eV": 3.15, "electron_affinity_eV": 2.11, "ionisation_energy_hse06_eV": 3.53, "electron_affinity_hse06_eV": 1.96, "gap_at_face_eV": 1.04, "tensile_surface_stress_averaged_over_directions_N_per_m": 1.7, "outer_atoms_move_out_from_slab_middle_A": {"F": 0.04}}, "ground_state": {"method": "r²SCAN", "program": "dft", "energy_above_hull_meV_per_atom": 4, "magnetic_order": "none"}, "notes_on_the_results": {"notes": ["The remaining notes are on the crystal's structure and ground state.", "At its size, the gap in r²SCAN is typically 20 to 40% too narrow, by our tests, and can be under half the real one."]}, "run_times": {"this_property": ["The learned potential PET-OMat, first guess at the structure, which DFT may not use (5 atoms): 9 s on 4 vCPUs (AMD EPYC).", "The learned potential PET-OMat, screening and relaxations of candidate slabs, 3 runs (at most 128 atoms): from 36 s (1 face) to 3.3 min (12 faces) on 16 vCPUs (AMD EPYC), summing to 4.7 min.", "r²SCAN relaxation in a fixed cell, 2 runs (25 k-points, cell with vacuum): 13 s (10 atoms, 5 steps) and 15 s (15 atoms, 2 steps) on 4 vCPUs (Intel Xeon).", "r²SCAN relaxation in a fixed cell, 4 runs (cell with vacuum): from 20 s (30 atoms, 10 k-points, 5 steps) to 57 s (45 atoms, 10 k-points, 6 steps) on 16 vCPUs (Intel Xeon), summing to 2.4 min.", "r²SCAN single point, 9 runs: from 7 s (5 atoms, 144 k-points) to 60 s (25 atoms, 18 k-points, cell with vacuum) on 4 vCPUs (Intel Xeon), summing to 3.6 min.", "r²SCAN single point, 3 runs (18 k-points, cell with vacuum): from 28 s (30 atoms) to 42 s (35 atoms) on 16 vCPUs (Intel Xeon), summing to 1.7 min.", "r²SCAN single point with band energies, 3 runs: from 6 s (5 atoms, 81 k-points, bands at 1 k-point) to 26 s (15 atoms, 36 k-points, bands at 16 k-points, cell with vacuum) on 4 vCPUs (Intel Xeon), summing to 40 s.", "r²SCAN single point with band energies, 2 runs (18 k-points, cell with vacuum): 60 s (35 atoms, bands at 32 k-points) and 71 s (45 atoms, bands at 21 k-points) on 16 vCPUs (Intel Xeon).", "HSE06 single point with band energies (5 atoms, 196 k-points, bands at 1 k-point): 15 s on 16 vCPUs (Intel Xeon).", "HSE06 single point, 3 runs (cell with vacuum): from 12 s (10 atoms, 16 k-points) to 97 s (25 atoms, 8 k-points) on 16 vCPUs (Intel Xeon), summing to 3.3 min.", "Together these used 4.2 vCPU-hours.", "These runs were for 3 cuts of its faces together."]}}